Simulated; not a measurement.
{"formula": "Pd8Sn2Sb", "space_group": "C2/m", "property": "Mössbauer parameters", "of": {"nucleus": "121Sb"}, "method": {"name": "r²SCAN", "program": "dft", "known_error": "In our tests its isomer shifts missed 16 measured ones by 0.5 mm/s on average, and its quadrupole couplings missed 83 measured ones of various elements, three of them Sb's, by 10% in the median."}, "notes": ["The parameters are for atoms at rest. Velocities are for the γ ray of 37.13 keV. The coupling is eQVzz, for the ground level's tabulated quadrupole moment Q of −543 mb (Stone, IAEA, INDC(NDS)-0833, 2021).", "The isomer shift is against InSb, from the density at the nucleus by a straight line that is fitted to the measured shifts of 16 sites. In our tests that line put InSb itself at +0.47 mm/s, and not at zero. How well it ranks similar crystals hasn't been tested.", "Spin–orbit coupling is left out, which can move the gradients at and beside Sn and Sb. In our tests it moved some heavy elements' by next to nothing, and Bi's in Bi₂Se₃ by over half."], "values": {"sites": {"Sb": {"isomer_shift_mm_per_s": 1.6, "quadrupole_coupling_mm_per_s": 4.16, "Vzz_1e21_V_per_m2": -9.48, "asymmetry": 0.29, "Vzz_axis": "at 29° to its shortest bond (to Pd)"}}}, "structure": {"cell": {"a": 14.685, "b": 4.186, "c": 6.244, "beta": 107.31}, "sites": [["Pd", "4i", 0.0912, 0, 0.4527], ["Pd", "4i", 0.1694, 0, 0.9288], ["Pd", "4i", 0.3311, 0, 0.7648], ["Pd", "4i", 0.4707, 0, 0.2482], ["Sn", "4i", 0.3009, 0, 0.3282], ["Sb", "2a", 0, 0, 0]], "relaxed_in": "r²SCAN", "starting_structure": "a calculated one from the Alexandria database"}, "ground_state": {"method": "r²SCAN", "program": "dft", "energy_above_hull_meV_per_atom": 42, "magnetic_order": "none"}, "notes_on_the_results": {"notes": ["By Löwdin's projections, Sb's valence shell holds 1.54 s and 3.29 p electrons, of which the p orbital along the axis of Vzz holds 1.14 electrons, and the two across it 1.08 each on average. These counts move charge from anions to cations, so they compare only between sites with like neighbours, and to about 0.03 electron. In our tests an imbalance of under 0.2 electron followed the gradient poorly. In a few test crystals an s electron was worth about −19 mm/s of shift, and a p electron +1."]}, "run_times": {"this_property": ["r²SCAN single point with electric field gradients, 2 runs (11 atoms): 20 s (512 k-points) and 50 s (1,125 k-points) on 16 vCPUs (Intel Xeon).", "r²SCAN single point (11 atoms, 512 k-points): 58 s on 16 vCPUs (Intel Xeon).", "Together these used 34 vCPU-minutes."]}}